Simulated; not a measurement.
{"formula": "ZnInGeAs3", "space_group": "Cm", "property": "Seebeck coefficient against doping and temperature", "of": {"carriers": "electrons"}, "method": {"name": "Boltzmann equation at a constant relaxation time, on r²SCAN's bands with spin–orbit coupling and without rVV10", "program": "The DFT code and BoltzTraP2 26.3.1", "known_error": "In our tests on six undoped semimetals at 300 K, it had the wrong sign in four, and missed the measured coefficients by 9 to 177 μV/K. In later tests with the DFT code on ScAs and WSi₂, whose bands overlap by over 1 eV, it had the right signs, and missed their small coefficients by up to 7 μV/K. In our tests on 18 doped crystals with gaps under 1 eV in r²SCAN, it missed 76 measured coefficients by 24 μV/K in the median, and nine in ten by under 100."}, "notes": ["BoltzTraP2 interpolated the bands from 609 k-points that symmetry leaves distinct, and misses further points near the edges by about 2 meV.", "The undoped values hang on the gap, and the coefficient above all on the assumption that electrons and holes have the same relaxation time.", "Each mass is that of one parabolic band with as many electrons and the same conductivity or Seebeck coefficient. Those are of the electrons alone, and count the undoped crystal's own among them.", "The values without an axis are for grains of all orientations side by side. In so low a symmetry the axes are the conductivity's principal ones, which are found anew at each doping and temperature.", "While one sign of carrier conducts, the coefficient depends on how the relaxation time changes with energy, and not on its length. The second set of values has scattering in proportion to the density of states, which in doped crystals missed measurements by more, nearly always falling short, and sometimes had the wrong sign.", "Doping only moves the Fermi level in the static crystal's bands, which is crude at 10²¹ per cm³. Phonon drag and polarons are left out, and whether the crystal can be so doped or so heated isn't calculated."], "caution": "Some of these results are doubtful; see the notes after them.", "values": {"net_doping_per_cm3": [1e+18, 1e+19, 1e+20, 1e+21], "seebeck_coefficient_microvolt_per_K": {"300 K": [-106, -127, -59, null], "600 K": [-69, -140, -116, null], "900 K": [-64, -97, -152, null]}, "seebeck_coefficient_with_scattering_by_density_of_states_microvolt_per_K": {"300 K": [-44, 48, -13, null], "600 K": [-38, -13, -13, null], "900 K": [-37, -32, -17, null]}, "seebeck_coefficient_by_axis_microvolt_per_K": {"best conducting": {"300 K": [-80, -128, -65, null], "600 K": [-49, -133, -128, null], "900 K": [-66, -101, -168, null]}, "second": {"300 K": [-134, -127, -55, null], "600 K": [-79, -147, -104, null], "900 K": [-47, -83, -131, null]}, "third": {"300 K": [-156, -124, -44, null], "600 K": [-139, -153, -86, null], "900 K": [-90, -105, -114, null]}}, "conductivity_over_relaxation_time_1e18_per_ohm_m_s": {"300 K": [0.63, 2.2, 13, null], "600 K": [2.0, 2.6, 13, null], "900 K": [4.6, 4.9, 12, null]}, "conductivity_over_relaxation_time_by_axis_1e18_per_ohm_m_s": {"best conducting": {"300 K": [1.1, 3.6, 24, null], "600 K": [3.7, 4.7, 23, null], "900 K": [8.7, 9.2, 24, null]}, "second": {"300 K": [0.49, 1.8, 11, null], "600 K": [1.6, 2.1, 9.9, null], "900 K": [3.5, 3.7, 9.0, null]}, "third": {"300 K": [0.29, 1.1, 5.8, null], "600 K": [0.84, 1.2, 5.1, null], "900 K": [1.7, 1.9, 4.5, null]}}, "undoped_seebeck_coefficient_microvolt_per_K": {"300 K": -45, "600 K": -57, "900 K": -61}, "undoped_seebeck_coefficient_with_scattering_by_density_of_states_microvolt_per_K": {"300 K": -75, "600 K": -41, "900 K": -38}, "undoped_seebeck_coefficient_by_axis_microvolt_per_K": {"best conducting": {"300 K": -9, "600 K": -37, "900 K": -62}, "second": {"300 K": -87, "600 K": -66, "900 K": -42}, "third": {"300 K": -136, "600 K": -136, "900 K": -89}}, "undoped_conductivity_over_relaxation_time_1e18_per_ohm_m_s": {"300 K": 0.52, "600 K": 2.0, "900 K": 4.6}, "undoped_conductivity_over_relaxation_time_by_axis_1e18_per_ohm_m_s": {"best conducting": {"300 K": 0.97, "600 K": 3.7, "900 K": 8.6}, "second": {"300 K": 0.38, "600 K": 1.5, "900 K": 3.5}, "third": {"300 K": 0.21, "600 K": 0.8, "900 K": 1.7}}, "undoped_carriers_of_each_sign_per_cm3": {"300 K": 9.3e+17, "600 K": 7.1e+18, "900 K": 2.2e+19}, "fermi_level_above_the_conduction_band_bottom_eV": {"300 K": [0.04, 0.12, 0.27, null], "600 K": [0.05, 0.08, 0.25, null], "900 K": [0.06, 0.08, 0.21, null]}, "conductivity_mass_in_electron_masses": {"300 K": [0.077, 0.13, 0.21, null], "600 K": [0.15, 0.16, 0.22, null], "900 K": [0.2, 0.21, 0.24, null]}, "seebeck_mass_in_electron_masses": {"300 K": [0.1, 0.23, 0.43, null], "600 K": [0.28, 0.31, 0.47, null], "900 K": [0.41, 0.42, 0.51, null]}, "highest_power_factor_over_relaxation_time_1e10_W_per_m_K2_s": {"300 K": 6.2, "600 K": 20, "900 K": 37}, "doping_at_that_power_factor_per_cm3": {"300 K": 5e+20, "600 K": 4e+20, "900 K": 3e+20}, "seebeck_coefficient_at_that_power_factor_microvolt_per_K": {"300 K": -36, "600 K": -75, "900 K": -107}, "with_a_coefficient_of_at_least_100_microvolt_per_K": {"highest_power_factor_over_relaxation_time_1e10_W_per_m_K2_s": {"300 K": 4.3, "600 K": 19}, "doping_at_that_power_factor_per_cm3": {"300 K": 2e+19, "600 K": 2e+20}, "seebeck_coefficient_at_that_power_factor_microvolt_per_K": {"300 K": -100, "600 K": -101}}, "gap_of_these_bands_eV": 0.02}, "structure": {"cell": {"a": 13.531, "b": 4.082, "c": 5.804, "beta": 115.29}, "sites": [["Zn", "2a", 0, 0, 0], ["In", "2a", 0.3321, 0, 0.3172], ["Ge", "2a", 0.662, 0, 0.6373], ["As", "2a", 0.1545, 0, 0.8793], ["As", "2a", 0.5065, 0, 0.229], ["As", "2a", 0.8328, 0, 0.5982]], "relaxed_in": "r²SCAN+rVV10", "starting_structure": "a calculated one from the Alexandria database"}, "ground_state": {"method": "r²SCAN+rVV10", "program": "dft", "energy_above_hull_meV_per_atom": 26, "magnetic_order": "none"}, "notes_on_the_results": {"notes": ["The undoped crystal's own electrons and holes change the coefficient by 10 μV/K or more up to 10¹⁸ per cm³ at 300 K, up to 10¹⁹ at 600 K and up to 10²⁰ at 900 K, and the second set's often at heavier doping and lower temperature too. Those values hang on the gap, and on giving electrons and holes the same relaxation time. r²SCAN usually makes a gap too narrow. HSE06 gives these bands a gap of 0.25 eV.", "The bands have a gap of 0.02 eV, against a gap or overlap of under 0.05 eV without spin–orbit coupling. A narrow gap or an overlap can change much with the method, and these results with it.", "Within 0.3 eV of their bottom, the conduction bands have minima at Γ (one valley) and at a point near k = (1.29, 0, −0.32) (2 valleys, 0.09 eV higher). Here k is in the reciprocal axes of the conventional cell. Valleys with a barrier of under 15 meV between them count as one.", "If the real crystal has a gap, even HSE06 may leave it too narrow or closed, since the structure was relaxed without one, which can move the bonds that set it.", "A null Seebeck coefficient at one doping is where the Fermi level would lie over 0.5 eV beyond the gap, which wasn't calculated.", "The highest power factor is sought among the dopings of 10¹⁷ to 10²¹ per cm³ that give the coefficient the carriers' own sign, and leave the Fermi level within 0.5 eV of the gap. At 300 and 600 K its coefficient is under 100 μV/K in size, so the carriers' own conduction of heat would leave a poor thermoelectric.", "The remaining notes are on the crystal's structure and ground state.", "The ground state's bands, in r²SCAN+rVV10, touch or overlap only slightly, and that functional can close a real gap."]}, "run_times": {"this_property": ["r²SCAN single point, 2 runs (6 atoms): 9 s (64 k-points) and 33 s (576 k-points) on 4 vCPUs.", "r²SCAN single point with band energies, 2 runs (6 atoms, 320 k-points): 16 s (bands at 414 k-points) and 26 s (bands at 1,353 k-points) on 16 vCPUs (AMD EPYC).", "r²SCAN single point with band energies (6 atoms, 320 k-points, bands at 15 k-points): 12 s on 4 vCPUs (AMD EPYC).", "r²SCAN+SOC single point with band energies, 4 runs (6 atoms, 360 k-points): from 26 s (bands at 70 k-points) to 56 s (bands at 193 k-points) on 16 vCPUs (AMD EPYC), summing to 2.7 min.", "BoltzTraP2, band interpolation and Boltzmann transport (6 atoms, 8 bands, 609 irreducible k-points): 41 s on 4 vCPUs (AMD EPYC).", "BoltzTraP2, band interpolation and search for valleys (6 atoms, 8 bands, 609 irreducible k-points): 36 s on 4 vCPUs (AMD EPYC).", "Together these used 63 vCPU-minutes."]}}